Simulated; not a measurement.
{"formula": "NbCl5", "space_group": "P2_1/c", "property": "spin–orbit splittings at the band edges", "method": {"name": "r²SCAN with spin–orbit coupling", "program": "dft", "known_error": "In our tests on 11 semiconductors with no atom heavier than tellurium, r²SCAN's split-off energies were typically 5% under the measured ones (in Carrier and Wei, arXiv:cond-mat/0403409), while its gaps are usually too narrow, and its spin splittings have had only one test against measurement (Sakano et al., arXiv:1205.3005)."}, "notes": ["The bands, and so the gap, were made self-consistent with spin–orbit coupling, with no atom moved.", "The crystal has an inversion, which with time reversal keeps every level twofold, so no band's spins are split.", "Coordinates of k are in the reciprocal axes of the conventional cell.", "The remaining notes are on the crystal's structure and ground state.", "In a crystal of molecules, the gap in r²SCAN+rVV10 was typically 35 to 45% narrower than by G₀W₀ in our tests."], "values": {"r²SCAN_gap_without_the_coupling_eV": 2.58, "r²SCAN_gap_with_the_coupling_eV": 2.57, "valence_top_at": "near k = (0.21, 0, −0.67)", "conduction_bottom_at": "near k = (0.46, 0, −0.33)", "valence_spin_splitting_meV": 0, "valence_spin_splitting_coefficient_α_eV_Å": 0, "conduction_spin_splitting_meV": 0, "conduction_spin_splitting_coefficient_α_eV_Å": 0}, "measured": ["Measured on NbCl5 (C2/m): band gap 2.7 eV."], "structure": {"cell": {"a": 7.785, "b": 10.108, "c": 11.099, "beta": 134.08}, "sites": [["Nb", "4e", 0.2205, 0.1409, 0.166], ["Cl", "4e", 0.0032, 0.6241, 0.2682], ["Cl", "4e", 0.1798, 0.1368, 0.6331], ["Cl", "4e", 0.1803, 0.6125, 0.6398], ["Cl", "4e", 0.3917, 0.1184, 0.0609], ["Cl", "4e", 0.4252, 0.6229, 0.064]], "relaxed_in": "r²SCAN+rVV10", "starting_structure": "a measured one from the Crystallography Open Database"}, "ground_state": {"method": "r²SCAN+rVV10", "program": "dft", "energy_above_hull_meV_per_atom": 0, "magnetic_order": "none"}, "notes_on_the_results": {"notes": ["Without the coupling, neither edge is a threefold level that lies clear of the other bands, so no split-off energy is given."]}, "run_times": {"this_property": ["r²SCAN single point (24 atoms, 16 k-points): 15 s on 4 vCPUs (AMD EPYC).", "r²SCAN single point (24 atoms, 72 k-points): 14 s on 16 vCPUs (AMD EPYC).", "r²SCAN single point with band energies, 3 runs (24 atoms, 16 k-points): from 10 s (bands at 16 k-points) to 14 s (bands at 58 k-points) on 16 vCPUs (AMD EPYC), summing to 35 s.", "r²SCAN+SOC single point with band energies (24 atoms, 16 k-points, with a search for the band edges over many further k-points): 25 s on 16 vCPUs (AMD EPYC).", "Together these used 21 vCPU-minutes."]}}